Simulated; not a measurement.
{"material": "amorphous Sb₂₆Ge₅Te₆₉", "nominal_atomic_percent": {"Ge": 5.0, "Sb": 26.0, "Te": 69.0}, "how_its_cells_were_made": "A learned potential (a NEP) cooled 6 melts of about 100 atoms (starting temperature 1200 K) at 0.7 to 6.3 K/ps, under 0.3 GPa, and another, PET-MAD, annealed them. VASP, in r²SCAN+rVV10 without spin, then relaxed each glass's atoms and volume at 0 K. The melts were cooled under a load, which was chosen to bring six trial glasses near their measured densities. So fast a quench leaves more disorder than a real glass has, and the composition may really crystallise or unmix.", "remarks": ["Some of these results are doubtful; see the notes after them."], "cells": 5, "density": {"method": "The volume that VASP's r²SCAN+rVV10 gave after the learned potential's quench.", "known_error": "It was about 4% under the measured density in 32 chalcogenide glasses and films.", "g_per_cm3": 5.86}, "thermal_conductivity": {"method": "Calculated by the harmonic theory of Allen and Feldman, in r²SCAN+rVV10 without spin, by our plane-wave PAW DFT code. That relaxed each cell's atoms again at its volume, to 0.003 eV/Å, and found its force constants by perturbation theory, at 300 eV and Γ. They were interpolated to 4×4×4 wavevectors, with the long-ranged forces of the Born charges. Those forces are left out in cells 1, 2, 3 and 5, where the filled and empty levels at that k-point, which may be a defect's, lie within 0.5 eV, and the levels there are smeared by 0.05 eV. A mode's diffusivity sums its couplings to the others by the heat flux, and we gave that sum's delta function a Gaussian's standard deviation of 0.26 to 0.27 meV, which is four spacings of the lower half of the modes. The modes have Bose–Einstein statistics, and the structure is frozen at every temperature. Anharmonicity, the long free paths of sound waves, any electrons' heat and a film's interfaces are left out.", "known_error": "It usually reads low, and it failed its check on changes. For about 35 chalcogenide glasses and films at room temperature, it gave a median of about 0.75 of the measured value, and 0.6 to 1.15 for eight in ten. Most bulk selenides read about 0.7, as did Ge₂Sb₂Te₅, the best-measured film, while one laboratory's films and two Te-rich glasses mostly read high. It followed the changes among bulk Ge–Ga–Se glasses, but among like tellurides it did worse than assuming none. Other temperatures are unchecked, and many such glasses soften or crystallise below 600 K.", "numerical_tests": "In tests on about ten chalcogenide cells, another k-point moved the value at 300 K by up to 4%, and the recommended 500 eV by about 1% at most. Leaving out the Born charges' forces lowered it by 2 to 6%. VASP's force constants, with our own sum, gave 7% more in one cell. Twice the atoms moved GeSe₂'s by −1 ± 3%.", "cautions": ["Some of these results are doubtful; see the notes after them."], "at_300_k_w_per_m_k": 0.162, "its_standard_error_over_the_cells": 0.003, "by_cell_at_300_k_w_per_m_k": {"1": 0.156, "2": 0.162, "3": 0.16, "4": 0.159, "5": 0.174}, "thermal_diffusivity_at_300_k_mm2_per_s": 0.14, "by_temperature_w_per_m_k": {"100 K": 0.152, "150 K": 0.158, "200 K": 0.161, "250 K": 0.162, "300 K": 0.162, "400 K": 0.163, "500 K": 0.163, "600 K": 0.163}, "notes_on_the_results": {"cautions": ["In cells 2 and 3, some interpolated modes away from Γ are imaginary, and are left out."]}}, "minimum_thermal_conductivity": {"method": "Cahill and Pohl's formula, for comparison, with the speeds of sound from Voigt's averages of VASP's r²SCAN+rVV10 elastic constants. For those a learned potential proposed how the ions follow a strain.", "known_error": "It reads high. For about 35 chalcogenides, the value at 300 K was a median 1.3 times the measured one, and 1.1 to 2.1 for eight in ten. Such cells' Young's moduli average about 14% under the measured ones, so the speeds are probably a little low.", "longitudinal_and_transverse_speeds_km_per_s": [2.3, 1.22], "at_300_k_w_per_m_k": 0.24, "at_high_temperature_w_per_m_k": 0.25}, "thermodynamics": {"method": "Our harmonic sums over the same r²SCAN+rVV10 modes of our DFT code, at constant volume.", "known_error": "They weren't checked against measurements. They leave out anharmonicity, expansion, the glass transition and the configurational entropy.", "heat_capacity_j_per_g_k": {"100 K": 0.172, "150 K": 0.187, "200 K": 0.193, "250 K": 0.196, "300 K": 0.198, "400 K": 0.2, "500 K": 0.201, "600 K": 0.201}, "vibrational_entropy_at_300_k_j_per_k_and_mole_of_atoms": 50.7, "zero_point_energy_mev_per_atom": 16.8}, "vibrations": {"method": "Our sums over the same harmonic r²SCAN+rVV10 modes and Allen–Feldman diffusivities of our DFT code, with the cells pooled. A participation ratio is 1 where all atoms share a mode's energy equally.", "known_error": "They weren't checked against measurements. In four cells of various glasses, VASP's wavenumbers agreed within about 5 cm⁻¹ (root mean square). So small a cell describes the lowest band poorly, and overstates a localised mode's participation ratio.", "columns": ["per cent of the modes", "their mean diffusivity in mm²/s", "per cent of the conductivity at 300 K", "their mean participation ratio at Γ", "per cent of the infrared intensity at Γ, by the Born charges of cell 4"], "by_wavenumber_per_cm": {"0 to 20": [3.5, 0.524, 13.5, 0.43, 2.0], "20 to 40": [13.3, 0.283, 27.5, 0.52, 6.2], "40 to 60": [17.6, 0.192, 24.5, 0.51, 10.6], "60 to 80": [16.0, 0.138, 16.0, 0.46, 12.6], "80 to 100": [10.7, 0.082, 6.3, 0.28, 17.1], "100 to 120": [8.6, 0.058, 3.5, 0.21, 18.3], "120 to 140": [9.2, 0.061, 3.9, 0.26, 17.5], "140 to 160": [10.8, 0.047, 3.5, 0.24, 10.0], "160 to 180": [7.1, 0.024, 1.2, 0.15, 4.1], "180 to 200": [1.0, 0.002, 0.0, 0.03, 0.4], "200 to 220": [1.3, 0.003, 0.0, 0.02, 1.2], "220 to 240": [0.9, 0.001, 0.0, 0.02, 0.0]}}, "notes_on_the_results": {"remarks": ["4 of the 6 melts showed Bragg peaks at first, and ended amorphous only when cooled again, faster.", "1 of the 6 melts ended with crystallites or stacked layers, and is left out."]}, "run_times": ["r²SCAN+rVV10 relaxation, perturbation theory and Allen–Feldman sums in our DFT code, 4 runs (100 atoms): 2,993 to 3,253 s each on 16 vCPUs (AMD EPYC).", "r²SCAN+rVV10 relaxation, perturbation theory with a field and Allen–Feldman sums in our DFT code (100 atoms): 3,519 s on 16 vCPUs (AMD EPYC)."]}